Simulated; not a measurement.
{"step": "cyclo[CCH(O)CHCHCHCH]* → cyclo[CCCH(O)CHCHCH]* + H*", "face": "Rh(211)", "about": "Part of a network of reactions for the thermal atomic layer deposition of Rh on itself. The slab was cut from the crystal at rev-vdW-DF2's lattice (a = 3.811 Å), and is 8.4 Å thick, with its lowest 50% of atoms held. It has (111) terraces three atoms wide, between (100) steps. In rev-vdW-DF2's tests of this slab with Cl, CO and an adatom, a finer k-mesh than the energies' moved an energy of adsorption by up to 0.02 eV (1.3%), a wider cell (where the site was the same) by 0.006 eV (0.4%), and more held layers by 0.03 eV (1.7%), where the percentages are of those energies' mean size. The clean slab has no moment in rev-vdW-DF2, but r²SCAN+rVV10 has a magnetic state that is 2 meV an atom lower, which isn't used.", "method": "Plane-wave PAW DFT in our DFT code. rev-vdW-DF2 made the structures and vibrations, from starts that learned potentials proposed, and r²SCAN+rVV10, optB88-vdW and RPBE are single points on those structures. optB88-vdW is close kin to rev-vdW-DF2, so their agreement shows little, and RPBE has no dispersion, so it binds large fragments too weakly. A star marks what is adsorbed. Each fragment is alone in its cell on a clean face, where a film that grows is crowded and rough. Energies are electronic, with no zero-point energy unless they say so. The slab is Rh72, with its lowest 36 atoms held, in a cell of 1.07 nm² by 25 Å, with a dipole correction. Its k-mesh is 2×2 shifted for structures and 3×3 for energies, which are extrapolated from a Gaussian smearing of 0.2 eV. Each energy had a search for lower electronic states. rev-vdW-DF2's also tested for a magnet, and the other methods have spin only where it found one. Wavenumbers are with the slab held still, so by the reduced mass the stretch of a bond to one of its atoms is too low, by up to about half where that atom is much the lighter. Reactants and products are each at their lowest found, and apart, from runs that aren't among those timed here. Atoms count as bonded within 1.22 times the sum of their covalent radii plus 0.1 Å, and hollows of different stacking aren't told apart.", "search": "The learned potential PET-MAD began 18 scans and 40 guesses with the bonds half made, and refined the lowest, which it also tried at 24 other places. Another learned potential climbed from 32 copies of the lowest tops. DFT tried 3 of the lowest paths, and a lower one may exist. Moves between sites and conformers are taken to be faster than the step. One calculator jumped between all these structures, which is the likely cause of any warning on its trajectory's energy.", "known_errors": ["Against 15 barriers of small molecules on Ru, Rh, Ir and NiAl, derived from measurements (three are those of functionals that match molecular beams, one of them RPBE), the mean absolute error was 0.41 eV (46% of the mean size) in rev-vdW-DF2, 0.50 (55%) in r²SCAN+rVV10, 0.35 (39%) in optB88-vdW and 0.16 (18%) in RPBE. On average rev-vdW-DF2 put the 7 from the gas 0.56 eV (77%) too low, the 5 splittings on the surface 0.29 eV (31%) too low and the 3 recombinations 0.28 eV (22%) too high. In rev-vdW-DF2, 29 differences between them of over 0.2 eV (0.87 on average) were 58% off, and 86% had the right sign. So rev-vdW-DF2 missed our pass mark (0.2 eV and 25%, with differences under 50% off and 85% right in sign). RPBE met it. Trends between faces are barely tested. No measured case had a halogen, a precursor or a large ligand, or was on Mo or a silicide.", "A random 162 steps were searched again on PET-MAD alone, about three times as hard and from another seed. In rev-vdW-DF2 its top was over 0.1 eV lower (about 14% of a typical barrier) in 24, and that much higher in 11. Only 10 of the lower ones were converged saddles that lead to the products, and those were at most 0.5 eV lower.", "As a test of the program alone, VASP made r²SCAN+rVV10 single points on the same structures for 1099 steps of smaller fragments without spin. Its barriers differed from our DFT code's by a mean 0.004 eV (0.6% of their mean size), and by at most 0.03."], "outcome": "The top is a saddle that was converged on DFT's forces, with a negative curvature along its mode. DFT relaxations from its two sides gave the structures before and after it. Those could stop at 0.05 eV/Å, so either may be a shelf and no true minimum.", "top_above_the_reactants_eV": {"rev-vdW-DF2": 0.61, "r²SCAN+rVV10": 0.62, "optB88-vdW": 0.7, "RPBE": 0.55, "range": "0.15 eV, 24% of their mean size (0.09 eV without RPBE)"}, "reaction_energy_eV": {"rev-vdW-DF2": -0.11, "r²SCAN+rVV10": -0.16, "optB88-vdW": -0.03, "RPBE": -0.17, "range": "0.14 eV, 119% of their mean size (0.13 eV without RPBE)", "signs": "too near zero to tell"}, "rates": {"about": "By transition-state theory, at kT/h over the highest in free energy of the top and the two sides, with no tunnelling, diffusion or count of equivalent paths. Where two fragments meet, a constant is per site, and is to be multiplied by both coverages. The adsorbate's atoms vibrate harmonically on a rigid slab, with imaginary modes and those under 50 cm⁻¹ raised to that, which understates the entropy of what is loosely bound.", "°C": [200, 300, 400], "forward": {"rev-vdW-DF2_zero_point_change_to_the_top_eV": -0.15, "rev-vdW-DF2_prefactor_over_the_top_at_300_°C_per_s": "9.4e+12", "log10_rate_constant_per_s": {"rev-vdW-DF2": [8.0, 8.9, 9.6], "r²SCAN+rVV10": [7.9, 8.8, 9.5], "optB88-vdW": [7.0, 8.1, 8.9], "RPBE": [8.6, 9.4, 10.0], "range": [1.6, 1.3, 1.1], "range_without_RPBE": [1.0, 0.8, 0.7]}}, "backward": {"rev-vdW-DF2_zero_point_change_to_the_top_eV": -0.01, "rev-vdW-DF2_prefactor_over_the_top_at_300_°C_per_s": "6.6e+12", "log10_rate_constant_per_s": {"rev-vdW-DF2": [5.2, 6.6, 7.5], "r²SCAN+rVV10": [4.6, 6.0, 7.1], "optB88-vdW": [5.0, 6.4, 7.4], "RPBE": [5.2, 6.5, 7.5], "range": [0.6, 0.6, 0.4], "range_without_RPBE": [0.6, 0.6, 0.4]}}}, "in_rev-vdW-DF2": {"apart": {"cyclo[CCH(O)CHCHCHCH]*": "O to 2 Rh; C to 2 Rh; C to 1 Rh (×4)", "H*": "H to 2 Rh", "cyclo[CCCH(O)CHCHCH]*": "O to 2 Rh; C to 2 Rh (×2); C to 1 Rh (×3)"}, "along_the_path": {"before": {"eV_against_the_top_on_the_structures_mesh": -0.24, "parting_C5–H6_Å": 1.11, "bonded": "O to 2 Rh; C to 2 Rh; C to 1 Rh (×4)"}, "top": {"eV_against_the_top_on_the_structures_mesh": 0.0, "parting_C5–H6_Å": 1.51, "bonded": "O to 2 Rh; C to 2 Rh (×2); H to 1 Rh; C to 1 Rh (×3)"}, "after": {"eV_against_the_top_on_the_structures_mesh": -0.54, "parting_C5–H6_Å": 2.73, "bonded": "O to 2 Rh; C to 2 Rh (×2); H to 3 Rh; C to 1 Rh (×3)"}}, "at_the_top": {"bonds_to_the_slab_Å": {"O1–Rh(s)": [2.06, 2.18], "C4–Rh(s)": [2.03, 2.11], "C5–Rh(s)": [2.05, 2.21], "H6–Rh(s)": [1.63], "C7–Rh(s)": [2.3], "C9–Rh(s)": [2.24], "C11–Rh(s)": [2.13]}, "own_bonds_Å": {"O1–C2": 1.44, "C2–C4": 1.5, "C4–C5": 1.43, "C5–C7": 1.48, "C7–C9": 1.45, "C2–C11": 1.52, "C9–C11": 1.44}, "bader_charge_e": -0.86, "bader_charges_e": {"O1": -0.91, "C2": 0.5, "C4": -0.19, "C5": -0.18, "C7": -0.08, "C9": -0.09, "C11": -0.1}, "work_function_eV": {"clean": 5.15, "with_it": 4.46}, "d_band_centre_of_the_bonded_atoms_when_clean_eV": -1.75, "largest_move_of_a_slab_atom_Å": 0.2, "wavenumbers_cm-1": "741i 127 218 227 295 323 348 377 437 478 490 529 548 594 678 715 800 818 878 911 936 951 965 1065 1115 1211 1221 1263 1282 1333 1376 1834 2838 3007 3024 3062", "structure_Å": "O1 0.00 0.00 0.81; C2 1.16 -0.54 1.46; H3 1.32 0.08 2.37; C4 2.37 -0.43 0.57; C5 3.42 -1.40 0.61; H6 4.78 -0.87 1.01; C7 3.30 -2.70 1.32; H8 4.21 -3.09 1.80; C9 2.02 -2.93 1.94; H10 1.93 -3.76 2.65; C11 0.93 -2.00 1.86; H12 0.10 -2.14 2.56; Rh(s) 0.25 0.40 -1.31; Rh(s) -1.24 -1.44 0.01; Rh(s) 2.33 -1.36 -1.32; Rh(s) 2.71 1.20 -0.59; Rh(s) 4.84 -0.55 -0.59; Rh(s) 3.06 -4.61 0.06; Rh(s) 0.80 -3.16 0.08"}}, "run_times": ["a search for a fragment's poses with the learned potential PET-MAD (84 atoms): 568 s on 16 vCPUs (Intel Xeon).", "a search for a step's saddles with the learned potential PET-MAD (84 atoms): 456 s on 16 vCPUs (AMD EPYC).", "rev-vdW-DF2 search for a saddle and its ends in our DFT code, with the learned potential PET-MAD choosing the steps (84 atoms): 895 s on 16 vCPUs (AMD EPYC).", "rev-vdW-DF2 relaxation of a slab in our DFT code (72 atoms): 34 s on 16 vCPUs (AMD EPYC).", "rev-vdW-DF2 single point on a slab in our DFT code, with a search for lower electronic states, 3 runs (72 to 84 atoms): 25 to 363 s each on 16 vCPUs (AMD EPYC).", "r²SCAN+rVV10 single point on a slab in our DFT code, with a search for lower electronic states, 2 runs (72 to 84 atoms): 122 to 178 s each on 16 vCPUs (AMD EPYC).", "optB88-vdW single point on a slab in our DFT code, with a search for lower electronic states, 2 runs (72 to 84 atoms): 38 to 75 s each on 16 vCPUs (AMD EPYC, Intel Xeon).", "RPBE single point on a slab in our DFT code, with a search for lower electronic states, 2 runs (72 to 84 atoms): 29 to 43 s each on 16 vCPUs (AMD EPYC).", "searches for saddles and their ends with a learned potential, and not DFT (84 atoms): 23 s on one shared H100.", "rev-vdW-DF2 force constants of an adsorbate by finite differences in our DFT code, 2 runs (84 atoms): 658 to 1,992 s each on 16 vCPUs (AMD EPYC, Intel Xeon)."]}